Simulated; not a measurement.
{"formula": "Ir2GaAl3", "space_group": "Pmc2_1", "property": "orbital make-up of the electronic states", "method": {"name": "r²SCAN, with Löwdin's projections of the states", "program": "our DFT code", "known_error": "In our tests on 61 crystals, our DFT code and VASP agreed within 0.05 eV on a centre and 1 point on a share nine times in ten, but another choice of orbitals often changes a share by 10 to 60% of itself, and typically moves a centre by 0.1 eV, or by 0.3 for an early metal's d and 0.7 for a metal's p."}, "notes": ["Our DFT code projects the states on free atoms' orbitals, made orthogonal by Löwdin's method, and our own script averages over energy, so counts and shares are approximate.", "A shell's centre is the mean energy of the middle 80% of its filled states, over all its element's atoms, and its marks are the means around their 10% and 90% points. Its count includes its share of the bonds, so a formally empty shell has one too.", "Energies are from the Fermi level, and states are counted down to −12 eV, or −17 for Ga 4s, Ga 4p and Al 3p. A shell may have gaps between its marks, so its centre is a mean and needn't be a level. Weight in a distant band can pull a mark far out, and the centre too.", "Densities of states are of both spins, and are converged to about 5%, except beside narrow peaks and in dips. Those at the Fermi level are averaged over about 0.1 eV, so beside a steep edge they take in its tail.", "The rest of the states lies in shells that aren't named, such as most elements' outer s, or in no orbital, as between the atoms. Most metals' empty p shells aren't projected on, so their neighbours' counts and shares take in part of that weight.", "These states are calculated without spin–orbit coupling, which would split Ir 5d."], "values": {"filled_shells": {"Ir 5d": {"electrons_per_atom": 8.2, "centre_eV": -3.22, "lower_mark_eV": -5.5, "upper_mark_eV": -1.4}, "Ga 4s": {"electrons_per_atom": 1.0, "centre_eV": -6.94, "lower_mark_eV": -10.2, "upper_mark_eV": -2.1}, "Ga 4p": {"electrons_per_atom": 2.1, "centre_eV": -4.1, "lower_mark_eV": -8.5, "upper_mark_eV": -0.8}, "Al 3p": {"electrons_per_atom": 2.1, "centre_eV": -4.41, "lower_mark_eV": -8.7, "upper_mark_eV": -0.9}}, "states_at_the_fermi_level_per_eV_per_atom": 0.23, "mean_states_per_eV_per_atom_in_ranges_from_the_fermi_level": {"−1.5 to 0 eV": 0.4, "−0.3 to 0 eV": 0.26, "0 to 0.3 eV": 0.21, "0 to 1.5 eV": 0.18}, "shares_at_the_fermi_level_percent": {"Ir 5d": 36, "Al 3p": 35, "Ga 4p": 14, "Ga 4s": 4, "the rest": 13}, "states_at_the_fermi_level_per_eV_per_atom_of_its_element": {"Ir 5d": 0.24, "Ga 4s": 0.05, "Ga 4p": 0.19, "Al 3p": 0.16}}, "structure": {"cell": {"a": 3.866, "b": 8.104, "c": 5.672}, "sites": [["Ir", "2a", 0, 0.084, 0], ["Ir", "2b", 0.5, 0.4108, 0.4921], ["Ga", "2a", 0, 0.3977, 0.8081], ["Al", "2a", 0, 0.2206, 0.3997], ["Al", "2b", 0.5, 0.0971, 0.6856], ["Al", "2b", 0.5, 0.2811, 0.0922]], "relaxed_in": "r²SCAN", "starting_structure": "a calculated one from the Alexandria database"}, "ground_state": {"method": "r²SCAN", "program": "our DFT code", "energy_above_hull_meV_per_atom": 42, "magnetic_order": "none"}, "notes_on_the_results": {"notes": ["Within 1.5 eV of the Fermi level the density of states, per eV and atom and averaged over about 0.1 eV, is highest (0.65) at the lower end of that range. Within 1.5 eV of the Fermi level it is lowest (0.16) at +1.15 eV."]}, "run_times": {"this_property": ["Our DFT code, r²SCAN single point with density of states (12 atoms, 270 k-points, 1,632-point k-mesh for the density of states): 44 s on 16 vCPUs (AMD EPYC)."]}}